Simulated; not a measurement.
{"formula": "Sr2V2O7", "space_group": "P-1", "property": "lattice thermal conductivity", "of": {"temperature_K": 300}, "method": {"name": "the phonons' Boltzmann equation with three-phonon, four-phonon and isotope scattering, and wave-like tunnelling between branches, on forces from r²SCAN", "program": "The DFT code, phono3py 4.13 and FourPhonon 1.3, with our own scripts for the force constants", "known_error": "In our test of r²SCAN near 300 K on 44 crystals that are bonded in three dimensions, it lay typically 13% above single crystals' measured values and 50% above polycrystals', and one in ten was off by a factor of 2."}, "notes": ["The crystal is taken as perfectly ordered, and any mixing of its elements on one kind of site, as in a solid solution, would usually lower the conductivity, and greatly if their masses differ widely.", "The conductivity is a mean over directions, for the perfect lattice as it is at 0 K, whether or not that survives to this temperature.", "The force constants were fitted to the forces in 142 randomly displaced supercells, with Born charges found by perturbation theory with r²SCAN.", "The strongest bonds set the cubic forces' share, which says little of a loosely held atom.", "The carriers' medians are weighted by the heat that each mode carries, and that of the free path needn't be the product of the other two. These medians follow whichever modes still carry the heat, so more scattering can raise them.", "Branches are counted from the lowest at each wavevector.", "The phonons' mesh has 75 wavevectors, and a listed mode's share of the heat is that of all its equivalent wavevectors together. The modes nearest Γ also stand for the longer waves that the mesh misses, so their shares, and those of the lowest frequencies, depend on the mesh.", "Tunnelling between branches is in the conductivity, and is left out of the shares of the heat and of the medians.", "An element's sites are numbered in the order in which the structure lists them.", "Wavevectors q are in the reciprocal axes of the conventional cell.", "The remaining notes are on the crystal's structure and ground state.", "In our tests on thirteen oxides of pentavalent V, the gap in r²SCAN was from 13% narrower than the measured one to 30% wider, and more often wider."], "structure": {"cell": {"a": 7.052, "b": 7.1, "c": 12.979, "alpha": 99.2, "beta": 93.59, "gamma": 90.88}, "sites": [["Sr", "2i", 0.0751, 0.3421, 0.3444], ["Sr", "2i", 0.2472, 0.7336, 0.1535], ["Sr", "2i", 0.3291, 0.2859, 0.6389], ["Sr", "2i", 0.3656, 0.8738, 0.8621], ["V", "2i", 0.158, 0.8189, 0.4173], ["V", "2i", 0.165, 0.196, 0.0891], ["V", "2i", 0.2203, 0.3987, 0.8909], ["V", "2i", 0.4453, 0.8023, 0.6133], ["O", "2i", 0.0089, 0.3266, 0.5455], ["O", "2i", 0.0074, 0.8717, 0.8406], ["O", "2i", 0.0495, 0.971, 0.3506], ["O", "2i", 0.0731, 0.2827, 0.9723], ["O", "2i", 0.0742, 0.4341, 0.7887], ["O", "2i", 0.3003, 0.6748, 0.3406], ["O", "2i", 0.3013, 0.3629, 0.1652], ["O", "2i", 0.3026, 0.6586, 0.6706], ["O", "2i", 0.3043, 0.9363, 0.5305], ["O", "2i", 0.309, 0.0093, 0.0533], ["O", "2i", 0.3133, 0.6032, 0.9576], ["O", "2i", 0.3843, 0.3182, 0.4507], ["O", "2i", 0.3912, 0.2526, 0.8405], ["O", "2i", 0.4586, 0.0338, 0.29]], "relaxed_in": "r²SCAN", "starting_structure": "a calculated one from the Materials Project"}, "values": {"conductivity_W_per_m_K": 1.1, "conductivity_by_axis_W_per_m_K": {"a": 1.1, "b": 1.0, "c": 1.1}, "principal_conductivities_W_per_m_K": [1.0, 1.1, 1.1], "isotopically_pure_conductivity_W_per_m_K": 1.1, "conductivity_in_100_nm_grains_W_per_m_K": 1.0, "conductivity_by_axis_within_one_100_nm_grain_W_per_m_K": {"a": 1.0, "b": 0.95, "c": 1.1}, "frequency_below_which_heat_is_carried_in_100_nm_grains_cm-1": {"50%": 53, "90%": 170}, "percent_of_heat_by_the_lowest_three_branches_in_100_nm_grains": 53, "lattice_thermal_diffusivity_mm2_per_s": 0.5, "isochoric_heat_capacity_MJ_per_m3_K": 2.15, "heat_carriers": {"median_free_path_nm": 5.5, "median_speed_km_per_s": 2.0, "median_lifetime_ps": 2.3, "percent_of_heat_capacity_that_carries_half_the_heat": 1.0}, "frequency_below_which_heat_is_carried_cm-1": {"50%": 48, "90%": 157}, "percent_of_heat_by_frequency_cm-1": {"0 to 50": 51, "50 to 100": 31, "100 to 150": 8, "150 to 200": 3, "200 to 250": 1, "250 to 300": 1, "300 to 350": 1, "350 to 400": 2, "over 400": 4}, "percent_of_heat_by_branch": {"1": 23, "2": 24, "3": 10, "4": 4, "5": 3, "6": 4, "7 to 132": 31}, "modes_that_carry_the_most_heat": [{"branch": 2, "at": "q = (0, 0, 1/3)", "equivalent_wavevectors": 2, "frequency_cm-1": 21, "speed_km_per_s": 2.4, "lifetime_ps": 13, "percent_of_heat": 3.9}, {"branch": 2, "at": "q = (1/5, 0, 0)", "equivalent_wavevectors": 2, "frequency_cm-1": 23, "speed_km_per_s": 2.4, "lifetime_ps": 12, "percent_of_heat": 3.7}, {"branch": 3, "at": "q = (0, 1/5, 0)", "equivalent_wavevectors": 2, "frequency_cm-1": 46, "speed_km_per_s": 4.4, "lifetime_ps": 3.4, "percent_of_heat": 3.5}, {"branch": 1, "at": "q = (0, 1/5, −1/3)", "equivalent_wavevectors": 2, "frequency_cm-1": 26, "speed_km_per_s": 2.4, "lifetime_ps": 9.1, "percent_of_heat": 2.7}, {"branch": 1, "at": "q = (1/5, 0, 0)", "equivalent_wavevectors": 2, "frequency_cm-1": 17, "speed_km_per_s": 1.8, "lifetime_ps": 14, "percent_of_heat": 2.5}, {"branch": 1, "at": "q = (0, 1/5, 0)", "equivalent_wavevectors": 2, "frequency_cm-1": 16, "speed_km_per_s": 1.8, "lifetime_ps": 13, "percent_of_heat": 2.3}, {"branch": 2, "at": "q = (0, 1/5, 0)", "equivalent_wavevectors": 2, "frequency_cm-1": 23, "speed_km_per_s": 2.3, "lifetime_ps": 8.0, "percent_of_heat": 2.3}, {"branch": 2, "at": "q = (1/5, 0, −1/3)", "equivalent_wavevectors": 2, "frequency_cm-1": 38, "speed_km_per_s": 2.8, "lifetime_ps": 4.9, "percent_of_heat": 1.9}], "heat_capacity_weighted_anharmonic_linewidth_percent_of_frequency": 3.9, "cubic_forces_at_classical_thermal_displacements_percent_of_harmonic": 15, "four_phonon_percent_of_heat_carrying_phonons_scattering": 15, "tunnelling_percent_of_conductivity": 42}, "ground_state": {"method": "r²SCAN", "program": "dft", "energy_above_hull_meV_per_atom": 0, "magnetic_order": "none"}, "notes_on_the_results": {"notes": ["The direction of the lowest principal value lies 13° from the normal to a and c.", "The conductivity would be 11% higher without four-phonon scattering, and unchanged in the relaxation-time approximation.", "Our own correction for the longest sound waves, which phono3py's mesh samples poorly, gives 11% of the conductivity.", "The grains' walls are taken to scatter every phonon. The conductivity in grains includes 0.45 W/(m K) of tunnelling, which was calculated again with the walls' scattering added to the modes' widths. The values by axis within one grain include tunnelling.", "Tunnelling isn't calculated again for the mean values without four-phonon scattering and with one isotope of each element, but is held at 0.45 W/(m K).", "By the fitted force constants, the lowest optical mode at Γ is 45 cm⁻¹, with 67% of its kinetic energy on Sr (22% on Sr2 and 21% on Sr3), 19% on O and 14% on V; and the lowest mode of the waves that double the cell, at q = (0, 0, 1/2), is 26 cm⁻¹, moving the atoms mostly along b, with 49% of its kinetic energy on Sr (26% on Sr2 and 19% on Sr4), 28% on O and 23% on V (11% on V2). Under 40 cm⁻¹ the fit can be off by tens of cm⁻¹, and can hide a weak instability. A mode can be low because its atoms are heavy, so these shares needn't show which atom is held most loosely.", "A separate calculation of its harmonic spectrum, by frozen waves, found no imaginary mode at its own wavevectors."]}, "run_times": {"this_property": ["Drawing of randomly displaced supercells: 7 s on 4 vCPUs (AMD EPYC).", "r²SCAN single point, 146 runs: from 12 s (132 atoms, 2 k-points) to 3.1 min (220 atoms, 6 k-points) on 16 vCPUs (AMD EPYC), summing to 79 min.", "r²SCAN DFPT permittivity and Born charges with their ground state (44 atoms, 18 k-points, further k-points of its own for the field's response): 52 s on 16 vCPUs (AMD EPYC).", "phono3py and FourPhonon, phonon Boltzmann transport with three-phonon scattering and randomly sampled four-phonon processes, after a fit of force constants to given forces (44 atoms, 75 three-phonon q-points): 76 min on 16 vCPUs (Intel Xeon).", "Together these used 42 vCPU-hours."]}}